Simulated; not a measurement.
{"formula": "(NH4)2Mn(SO4)F3", "space_group": "P2_1/c", "property": "effective masses", "method": {"name": "r²SCAN+U+rVV10 without spin–orbit coupling or phonons, as the bare bands' conductivity masses, averaged over each edge's carriers at 300 K", "program": "The DFT code and BoltzTraP2 26.3.1"}, "notes": ["A carrier's mass is the harmonic mean over directions.", "The distance to the next band is the least at one k-point, among the states within 0.1 eV of the edge.", "The moments are held in their order, which a real crystal may have lost at 300 K. Another order, even of nearly the same energy, can halve or double a heavy mass.", "Values are capped at 50 mₑ. A heavier mass is only rough, and the interpolation's noise can make it far too light.", "These masses can depend strongly on the U, and with the same U two codes differed by a quarter in one of our tests. Real carriers in such a crystal may hop as small polarons, which are left out.", "Coordinates of k are in the reciprocal axes of the conventional cell.", "The remaining notes are on the crystal's structure and ground state.", "In our tests on oxides, the gap in r²SCAN with a U missed measured ones by 0.5 eV on average, and was about as often too wide as too narrow.", "r²SCAN+U+rVV10 can choose the wrong magnetic order, or give one to a crystal that really has none."], "caution": "Some of these results are doubtful; see the notes after them.", "structure": {"cell": {"a": 7.345, "b": 11.012, "c": 8.724, "beta": 91.79}, "sites": [["N", "4e", 0.1821, 0.1849, 0.329], ["N", "4e", 0.3103, 0.6837, 0.8262], ["H", "4e", 0.052, 0.1541, 0.3479], ["H", "4e", 0.1773, 0.2229, 0.8126], ["H", "4e", 0.236, 0.6614, 0.9201], ["H", "4e", 0.2292, 0.1416, 0.2344], ["H", "4e", 0.2552, 0.6455, 0.7288], ["H", "4e", 0.2623, 0.165, 0.4242], ["H", "4e", 0.3176, 0.7763, 0.816], ["H", "4e", 0.4408, 0.6504, 0.843], ["Mn", "2a", 0, 0, 0], ["Mn", "2b", 0.5, 0, 0], ["S", "4e", 0.2503, 0.4996, 0.1954], ["O", "4e", 0.1107, 0.0606, 0.7901], ["O", "4e", 0.1659, 0.5957, 0.1017], ["O", "4e", 0.3408, 0.0922, 0.6037], ["O", "4e", 0.3893, 0.5601, 0.3018], ["F", "4e", 0.0334, 0.6576, 0.4516], ["F", "4e", 0.2425, 0.0039, 0.1021], ["F", "4e", 0.4728, 0.1569, 0.9429]], "relaxed_in": "r²SCAN+U+rVV10 (U = 1.7 eV on Mn)", "starting_structure": "a measured one from the Crystallography Open Database"}, "values": {"electron_mass_mₑ": "over 50", "electron_masses_by_direction_mₑ": {"at 3° from the normal to the bc plane": 27, "at 3° from c": "over 50", "along b": "over 50"}, "electron_density_of_states_mass_mₑ": 18, "effective_density_of_conduction_states_at_300_K_per_cm3": 1.9e+21, "conduction_bottom_at": "Γ", "distance_to_the_next_conduction_band_of_its_spin_eV": 0.0, "hole_mass_mₑ": 8.0, "hole_masses_by_direction_mₑ": {"at 7° from a": 3.0, "at 7° from the normal to the ab plane": 25, "along b": "over 50"}, "hole_density_of_states_mass_mₑ": 7.3, "effective_density_of_valence_states_at_300_K_per_cm3": 4.9e+20, "valence_top_at": "zone-boundary point k = (0.5, 0, 0)", "distance_to_the_next_valence_band_of_its_spin_eV": 0.2}, "ground_state": {"method": "r²SCAN+U+rVV10", "program": "dft", "energy_above_hull_meV_per_atom": 1, "magnetic_order": "antiferromagnetic"}, "notes_on_the_results": {"notes": ["Electrons, whose edge lies at Γ: 27.0 mₑ at 3° from the normal to the bc plane, 200 at 3° from c and 220 along b, with a harmonic mean of 64. Their density-of-states mass, with all bands and valleys, is 18.0 mₑ. At the edge's own wavevector, the next band of its spin lies 0.03 eV higher. Among the states within 0.1 eV of the edge, that vertical distance falls to zero.", "Holes, whose edge lies at the zone-boundary point k = (0.5, 0, 0): 2.97 mₑ at 7° from a, 25.4 at 7° from the normal to the ab plane and over 100000 along b, with a harmonic mean of 7.97. Their density-of-states mass, with all bands and valleys, is 7.29 mₑ. At the edge's own wavevector, the next band of its spin lies 0.21 eV lower. Among the states within 0.1 eV of the edge, that vertical distance falls to about 0.20 eV.", "The gap of these bands, 2.22 eV, is well under HSE06's, 3.85, but HSE06 can overstate the gaps of such compounds, so either may be the nearer."], "on_the_method": {"known_error": "We have no test on magnets or on bands as narrow as its electrons' and holes', whose masses depend strongly on the functional and the U, and whose real carriers often hop as small polarons."}}, "run_times": {"this_property": ["r²SCAN+U+rVV10 single point with band energies, 5 runs (76 atoms, 60 k-points, spin-polarised): from 49 s (bands at 1 k-point) to 4.2 min (bands at 320 k-points) on 16 vCPUs (AMD EPYC), summing to 14 min.", "BoltzTraP2, band interpolation and Boltzmann transport (76 atoms, 8 bands, 224 irreducible k-points): 3 s on 4 vCPUs (AMD EPYC).", "Together these used 3.8 vCPU-hours."]}}